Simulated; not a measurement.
{"formula": "LaAuSnTe3", "space_group": "Cmcm", "property": "spin–orbit splittings at the band edges", "method": {"name": "r²SCAN with spin–orbit coupling", "program": "dft", "known_error": "In our tests on 11 semiconductors with no atom heavier than tellurium, r²SCAN's split-off energies were typically 5% under the measured ones (in Carrier and Wei, arXiv:cond-mat/0403409), while its gaps are usually too narrow, and its spin splittings have had only one test against measurement (Sakano et al., arXiv:1205.3005)."}, "notes": ["The bands, and so the gap, were made self-consistent with spin–orbit coupling, with no atom moved.", "The crystal has an inversion, which with time reversal keeps every level twofold, so no band's spins are split.", "Coordinates of k are in the reciprocal axes of the conventional cell.", "The remaining notes are on the crystal's structure and ground state.", "Without spin–orbit coupling, a narrow gap in r²SCAN+rVV10 of a compound of Sb, Te, Hg or Tl can be too wide as well as too narrow."], "structure": {"cell": {"a": 4.336, "b": 14.799, "c": 11.475}, "sites": [["La", "4a", 0, 0, 0], ["Au", "4c", 0, 0.474, 0.25], ["Sn", "4c", 0, 0.7724, 0.25], ["Te", "4c", 0, 0.0961, 0.25], ["Te", "8f", 0, 0.3478, 0.0694]], "relaxed_in": "r²SCAN+rVV10", "starting_structure": "a calculated one from the Open Quantum Materials Database"}, "values": {"r²SCAN_gap_without_the_coupling_eV": 0.38, "r²SCAN_gap_with_the_coupling_eV": 0.29, "valence_top_at": "near k = (0.13, 0, 0)", "conduction_bottom_at": "zone-boundary point k = (0.5, 0.5, 0)", "valence_spin_splitting_meV": 0, "valence_spin_splitting_coefficient_α_eV_Å": 0, "conduction_spin_splitting_meV": 0, "conduction_spin_splitting_coefficient_α_eV_Å": 0}, "ground_state": {"method": "r²SCAN+rVV10", "program": "dft", "energy_above_hull_meV_per_atom": 104, "magnetic_order": "none"}, "notes_on_the_results": {"notes": ["Without the coupling, neither edge is a threefold level that lies clear of the other bands, so no split-off energy is given."]}, "run_times": {"this_property": ["r²SCAN single point, 2 runs (12 atoms): 11 s (24 k-points) and 26 s (120 k-points) on 4 vCPUs (Intel Xeon).", "r²SCAN single point with band energies (12 atoms, 80 k-points, bands at 83 k-points): 15 s on 16 vCPUs (AMD EPYC).", "r²SCAN single point with band energies (12 atoms, 80 k-points, bands at 21 k-points): 27 s on 4 vCPUs (AMD EPYC).", "r²SCAN+SOC single point with band energies (12 atoms, 48 k-points, with a search for the band edges over many further k-points): 34 s on 16 vCPUs (AMD EPYC).", "Together these used 17 vCPU-minutes."]}}